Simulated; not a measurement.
{"formula": "SnS", "space_group": "Pnma", "property": "relaxed structure and ground state", "method": {"name": "r²SCANh", "program": "dft", "in_general": "The crystal is relaxed with density functional theory in a plane-wave PAW code, using r²SCANh, a hybrid of r²SCAN with a tenth of exact exchange, with spin. DFT starts from a learned potential's guess (PET-MAD or PET-OMat) where that lies near the starting structure, and from the starting structure too where the guess goes far. A few collinear magnetic orders are tried wherever a moment survives, and the relaxation keeps the starting symmetry unless such an order lowers it. All this is at 0 K, for perfectly ordered crystals, without zero-point energy, spin–orbit coupling, a Hubbard U or long-range dispersion forces. Here r²SCAN relaxes each crystal first and searches its magnetic orders. r²SCANh then relaxes it again on a coarser k-mesh, and its energy is corrected to the usual mesh by the change that r²SCAN shows between the two. That leaves an error of about 2 meV per atom in an insulator, and up to 20 in a metal. Where both functionals give a crystal no moments and a gap of over 0.15 eV, and r²SCAN shows that the coarser mesh displaces its structure, that is corrected in the same way."}, "values": {"volume_Å3_per_atom": 25.52, "density_g_per_cm3": 4.9, "formation_energy_eV_per_atom": -0.477, "band_gap_eV": 1.55, "least_direct_gap_eV": 1.95, "magnetic_order": "none"}, "structure": {"cell": {"a": 11.385, "b": 3.954, "c": 4.536}, "sites": [["Sn", "4c", 0.1222, 0.25, 0.1326], ["S", "4c", 0.3474, 0.25, 0.0094]], "relaxed_in": "r²SCANh", "starting_structure": "a measured one from the Crystallography Open Database", "before_relaxation": {"space_group": "Pnma", "cell": {"a": 11.2, "b": 3.987, "c": 4.334}, "sites": [["Sn", "4c", 0.1194, 0.25, 0.1198], ["S", "4c", 0.3508, 0.25, 0.0207]]}}, "measured": ["Measured at an unlisted temperature: a = 11.200 Å, b = 3.987 Å and c = 4.334 Å (Zeitschrift für Kristallographie 148, 295, 1978; COD 8104281). The relaxed volume is 5.5% larger. In the measured cell, the relaxed fractional coordinates put every atom within 0.07 Å of its measured place."], "notes_on_the_results": {"notes": ["Relaxed SnS: space group Pnma, 8 atoms in the primitive cell, 25.52 Å³ per atom, 4.90 g/cm³", "Neighbours: Sn has 3 S (1 at 2.62 and 2 at 2.64 Å) [SnS₃ trigonal pyramid]. S has 3 Sn (1 at 2.62 and 2 at 2.64 Å). The shortest Sn–Sn distance is 3.62 Å.", "The strongest bonds, judged by their lengths, form layers, and the shortest contact between those is Sn–S at 3.52 Å.", "Formation energy: −0.477 eV per atom, from grey Sn (space group Fd-3m) and orthorhombic S₈ (space group Fddd).", "Magnetism: no moments.", "r²SCAN had relaxed the crystal to 25.53 Å³ per atom.", "Band gap (r²SCANh): 1.55 eV, indirect, from a point near k = (0, 0, 0.46) to a point near k = (0, 0.33, 0). The least direct gap is 1.95 eV, at a point near k = (0, 0.33, 0). On this structure r²SCAN's gap is 1.18 eV, and its least direct gap is 1.52 eV. Here k is in the reciprocal axes of the conventional cell."]}, "run_times": {"this_calculation": ["r²SCAN single point, 3 runs (8 atoms): from 4 s (24 k-points) to 32 s (50 k-points, spin-polarised) on 4 vCPUs (AMD EPYC), summing to 48 s.", "r²SCAN relaxation (8 atoms, 50 k-points, 9 steps): 57 s on 4 vCPUs (AMD EPYC).", "r²SCAN relaxation (8 atoms, 192 k-points, 8 steps): 45 s on 16 vCPUs (AMD EPYC).", "r²SCANh relaxation (8 atoms, 24 k-points, 7 steps): 3.5 min on 16 vCPUs (AMD EPYC).", "r²SCAN single point with band energies, 3 runs (8 atoms, 50 k-points): from 6 s (bands at 17 k-points) to 20 s (bands at 91 k-points) on 4 vCPUs (AMD EPYC), summing to 40 s.", "r²SCANh single point with band energies (8 atoms, 72 k-points, bands at 6 k-points): 84 s on 16 vCPUs (AMD EPYC).", "Together these used 1.7 vCPU-hours."]}}